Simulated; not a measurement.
{"formula": "CuF2·2H2O", "space_group": "C2/m", "property": "band gap", "method": {"name": "HSE06, without phonons or spin–orbit coupling", "program": "dft", "known_error": "In our tests on nine magnetic oxides of copper, HSE06's gap was always wider than the measured one, by 1.4 eV on average."}, "notes": ["Whether the gap is direct is judged in the zone of the magnetic cell, which is twice as large as the crystal's primitive cell and folds its bands.", "Excitations within a partly filled d shell can absorb light far below this gap.", "The remaining notes are on the crystal's structure and ground state.", "r²SCAN+rVV10 can choose the wrong magnetic order, or give one to a crystal that really has none."], "structure": {"cell": {"a": 6.39, "b": 7.34, "c": 3.228, "beta": 106.76}, "sites": [["Cu", "2a", 0, 0, 0], ["O", "4g", 0, 0.2604, 0], ["H", "8j", 0.1063, 0.3375, 0.2066], ["F", "4i", 0.2355, 0, 0.5228]], "relaxed_in": "r²SCAN+rVV10", "starting_structure": "a calculated one from the Materials Project"}, "values": {"band_gap_eV": 5.28, "gap_type": "direct", "least_direct_gap_eV": 5.28, "sizes_of_the_largest_moments_within_atomic_spheres_μB": {"Cu": 0.81}}, "measured": ["Measured: ordered moment 0.8 μB (for Cu, neutron diffraction)."], "ground_state": {"method": "r²SCAN+rVV10", "program": "dft", "energy_above_hull_meV_per_atom": 0, "band_gap_eV": 1.95, "magnetic_order": "antiferromagnetic"}, "run_times": {"this_property": ["HSE06 single point with band energies (18 atoms, 63 k-points, bands at 8 k-points, spin-polarised): 20 s on 16 vCPUs (AMD EPYC)."]}}